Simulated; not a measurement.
{"formula": "La3SnS6", "space_group": "Cmc2_1", "property": "band gap", "method": {"name": "HSE06, without phonons or spin–orbit coupling, but for the values that name the coupling", "program": "dft", "known_error": "In our tests HSE06 closed several narrow gaps, of up to 0.3 eV, and an optical one of 0.75 eV. A zero can also be false where the real crystal has a lower symmetry."}, "notes": ["The calculation keeps the crystal's symmetry, so it could miss a gap that needs orbitals or charges to order, or atoms to pair."], "caution": "The crystal's structure or ground state is in some doubt; see the notes after the results.", "values": {"band_gap_eV": 0.0, "band_gap_with_spin_orbit_eV": 0.0}, "structure": {"cell": {"a": 11.147, "b": 13.753, "c": 6.921}, "sites": [["La", "4a", 0, 0.1007, 0], ["La", "8b", 0.1879, 0.3964, 0.0921], ["Sn", "4a", 0, 0.3336, 0.6041], ["S", "4a", 0, 0.2689, 0.2576], ["S", "4a", 0, 0.4905, 0.8484], ["S", "8b", 0.1602, 0.2438, 0.7861], ["S", "8b", 0.1627, 0.0256, 0.295]], "relaxed_in": "r²SCAN+rVV10", "starting_structure": "a calculated one from the Alexandria database"}, "ground_state": {"method": "r²SCAN+rVV10", "program": "dft", "energy_above_hull_meV_per_atom": 76, "band_gap_eV": 0.0, "band_gap_with_spin_orbit_eV": 0.0, "magnetic_order": "none"}, "notes_on_the_results": {"notes": ["The valence and conduction bands overlap, by at least 0.05 eV.", "When HSE06 is made self-consistent with spin–orbit coupling, any gap is still under 0.05 eV.", "The remaining notes are on the crystal's structure and ground state.", "The ground state's bands, in r²SCAN+rVV10, touch or overlap only slightly, and that functional can close a real gap."]}, "run_times": {"this_property": ["HSE06 single point with band energies (20 atoms, 36 k-points, bands at 4 k-points): 3.5 min on 32 vCPUs (Intel Xeon).", "HSE06+SOC single point with band energies (20 atoms, 36 k-points, bands at 2 k-points): 78 min on 16 vCPUs (AMD EPYC).", "Together these used 23 vCPU-hours."]}}